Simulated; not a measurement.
{"formula": "Na2BaCrO4", "space_group": "I-42m", "property": "magnetic ground state among collinear orders", "method": {"name": "r²SCAN+U (U = 1 eV on Cr)", "program": "dft", "known_error": "On oxides and halides with a U in our tests, it told rightly whether a magnet has a net moment or is an antiferromagnet in 158 of 184, missed measured ordered moments by 0.3 μB on average, and gave an order to 10 of 11 that really have none. Its competing phases and elements may have used any of our builds. Put on one zero, their energies agreed within 0.13 meV per atom in nine of ten, but about one magnetic run in fifty ended in another state."}, "notes": ["The moments are spins alone, and a site's is that within a sphere whose radius is about 0.4 of its atom's shortest bond.", "In our tests on oxides, the gap in r²SCAN with a U missed measured ones by 0.5 eV on average, and was about as often too wide as too narrow."], "caution": "Some of these results are doubtful; see the notes after them.", "structure": {"cell": {"a": 5.805, "c": 7.026}, "sites": [["Na", "4d", 0, 0.5, 0.25], ["Ba", "2a", 0, 0, 0], ["Cr", "2b", 0, 0, 0.5], ["O", "8i", 0.1797, 0.1797, 0.3577]], "relaxed_in": "r²SCAN+U (U = 1 eV on Cr)", "starting_structure": "a calculated one from the Alexandria database"}, "values": {"magnetic_order": "antiferromagnetic", "kind_of_order_is_decided_in_this_method": true, "net_moment_μB_per_formula_unit": 0.0, "site_moments_μB": {"Cr": [1.53, -1.53]}, "list_of_orders": [{"order": "the ground state's order (spins opposed in all of the Cr–Cr pairs at 5.40 Å, none at 5.80 Å and none at 7.03 Å)", "energy_meV_per_magnetic_atom": -2.2}, {"order": "spins opposed in half of the Cr–Cr pairs at 5.40 Å, all at 5.80 Å and all at 7.03 Å", "energy_meV_per_magnetic_atom": -1.6}, {"order": "spins opposed in half of the Cr–Cr pairs at 5.40 Å, all at 5.80 Å and none at 7.03 Å", "energy_meV_per_magnetic_atom": -1.6}, {"order": "spins opposed in half of the Cr–Cr pairs at 5.40 Å, half at 5.80 Å and all at 7.03 Å", "energy_meV_per_magnetic_atom": -1.5}, {"order": "parallel spins", "energy_meV_per_magnetic_atom": 0}]}, "ground_state": {"method": "r²SCAN+U", "program": "dft", "energy_above_hull_meV_per_atom": 19}, "notes_on_the_results": {"notes": ["By their coarse meshes of k-points, the list's energies can be several meV off.", "Spins are opposed in all of the Cr–Cr pairs at 5.40 Å and in none at 5.80 Å. The spins form alternating (001) layers, 3.5 Å apart.", "This is the lowest state found from seven collinear starts. The list's distances and energies, per Cr, are from rougher runs with fewer k-points, on the structure relaxed from parallel spins. With the full k-points, and relaxed only where that promised a gain, this state lies 2.1 meV per Cr below parallel spins. Relaxing this order promised next to no gain, so its structure is the one to which the parallel start relaxed. The list leaves out further states, from −1.1 up.", "The electrons with a U may settle in several states, and this is the lowest that a search found in this cell."]}}